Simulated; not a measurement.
{"formula": "YScO2", "space_group": "R-3m", "property": "band gap", "method": {"name": "HSE06, without phonons or spin–orbit coupling", "program": "dft", "known_error": "In our tests HSE06 closed several narrow gaps, of up to 0.3 eV, and an optical one of 0.75 eV. A zero can also be false where the real crystal has a lower symmetry."}, "notes": ["The calculation keeps the crystal's symmetry, so it could miss a gap that needs orbitals or charges to order, or atoms to pair."], "caution": "The crystal's structure or ground state is in some doubt; see the notes after the results.", "values": {"band_gap_eV": 0.0}, "structure": {"cell": {"a": 3.559, "c": 18.275}, "sites": [["Y", "3a", 0, 0, 0], ["Sc", "3b", 0, 0, 0.5], ["O", "6c", 0, 0, 0.3898]], "relaxed_in": "r²SCAN", "starting_structure": "a calculated one from the Materials Project"}, "ground_state": {"method": "r²SCAN", "program": "dft", "energy_above_hull_meV_per_atom": 68, "band_gap_eV": 0.0, "magnetic_order": "none"}, "notes_on_the_results": {"notes": ["The valence and conduction bands overlap, by at least 0.08 eV.", "The remaining notes are on the crystal's structure and ground state.", "The ground state's bands, in r²SCAN, touch or overlap only slightly, and that functional can close a real gap."]}, "run_times": {"this_property": ["HSE06 single point with band energies (4 atoms, 256 k-points, bands at 7 k-points): 37 s on 16 vCPUs (Intel Xeon Platinum 8488C)."]}}